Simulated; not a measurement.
{"step": "cyclo[CH2CH2CHCHCH]* → CpH* + H*", "abbreviations": {"CpH": "cyclopentadiene, C5H6"}, "face": "δ-Ni₂Si(100)", "about": "Part of a network of reactions for the thermal atomic layer deposition of Ni2Si on itself. The slab was cut from the crystal at rev-vdW-DF2's lattice (a = 5.016, b = 3.715, c = 7.040 Å), and is 6.9 Å thick, with its lowest 44% of atoms held and Ni outermost. In rev-vdW-DF2 it had the lowest surface energy, by only 1 to 3%, of 57 endings of 9 low-index faces that aren't polar, each in its smallest cell, at chemical potentials midway between those of the film's equilibria with its two neighbouring solids. In rev-vdW-DF2's tests of this slab with Cl, CO and an adatom, a finer k-mesh than the energies' moved an energy of adsorption by up to 0.007 eV (0.5%), a wider cell (where the site was the same) by 0.009 eV (0.7%), and more held layers by 0.07 eV (5.0%), where the percentages are of those energies' mean size. The film is taken to be this form of the crystal, though it may grow in another, or be amorphous.", "method": "Plane-wave PAW DFT in our DFT code. rev-vdW-DF2 made the structures and vibrations, from starts that learned potentials proposed, and r²SCAN+rVV10, optB88-vdW and RPBE are single points on those structures. optB88-vdW is close kin to rev-vdW-DF2, so their agreement shows little, and RPBE has no dispersion, so it binds large fragments too weakly. A star marks what is adsorbed. Each fragment is alone in its cell on a clean face, where a film that grows is crowded and rough. Energies are electronic, with no zero-point energy unless they say so. The slab is Ni48Si24, with its lowest 32 atoms held, in a cell of 1.05 nm² by 22.5 Å, with a dipole correction. Its k-mesh is 2×2 shifted for structures and 3×3 for energies, which are extrapolated from a Gaussian smearing of 0.2 eV. Each energy had a search for lower electronic states. rev-vdW-DF2's also tested for a magnet, and the other methods have spin only where it found one. Wavenumbers are with the slab held still, so by the reduced mass the stretch of a bond to one of its atoms is too low, by up to about half where that atom is much the lighter. Reactants and products are each at their lowest found, and apart, from runs that aren't among those timed here. Atoms count as bonded within 1.22 times the sum of their covalent radii plus 0.1 Å, and hollows of different stacking aren't told apart.", "search": "The learned potential PET-MAD began 18 scans and 40 guesses with the bonds half made, and refined the lowest, which it also tried at 24 other places. Another learned potential climbed from 32 copies of the lowest tops. DFT tried 2 of the lowest paths, and a lower one may exist. Moves between sites and conformers are taken to be faster than the step. One calculator jumped between all these structures, which is the likely cause of any warning on its trajectory's energy.", "known_errors": ["Against 15 barriers of small molecules on Ru, Rh, Ir and NiAl, derived from measurements (three are those of functionals that match molecular beams, one of them RPBE), the mean absolute error was 0.41 eV (46% of the mean size) in rev-vdW-DF2, 0.50 (55%) in r²SCAN+rVV10, 0.35 (39%) in optB88-vdW and 0.16 (18%) in RPBE. On average rev-vdW-DF2 put the 7 from the gas 0.56 eV (77%) too low, the 5 splittings on the surface 0.29 eV (31%) too low and the 3 recombinations 0.28 eV (22%) too high. In rev-vdW-DF2, 29 differences between them of over 0.2 eV (0.87 on average) were 58% off, and 86% had the right sign. So rev-vdW-DF2 missed our pass mark (0.2 eV and 25%, with differences under 50% off and 85% right in sign). RPBE met it. Trends between faces are barely tested. No measured case had a halogen, a precursor or a large ligand, or was on Mo or a silicide.", "A random 162 steps were searched again on PET-MAD alone, about three times as hard and from another seed. In rev-vdW-DF2 its top was over 0.1 eV lower (about 14% of a typical barrier) in 24, and that much higher in 11. Only 10 of the lower ones were converged saddles that lead to the products, and those were at most 0.5 eV lower.", "As a test of the program alone, VASP made r²SCAN+rVV10 single points on the same structures for 1099 steps of smaller fragments without spin. Its barriers differed from our DFT code's by a mean 0.004 eV (0.6% of their mean size), and by at most 0.03."], "outcome": "The top is a saddle that was converged on DFT's forces, with a negative curvature along its mode. DFT relaxations from its two sides gave the structures before and after it. Those could stop at 0.05 eV/Å, so either may be a shelf and no true minimum.", "top_above_the_reactants_eV": {"rev-vdW-DF2": 0.15, "r²SCAN+rVV10": 0.06, "optB88-vdW": 0.27, "RPBE": 0.24, "range": "0.21 eV, 117% of their mean size (0.21 eV without RPBE)"}, "reaction_energy_eV": {"rev-vdW-DF2": -0.32, "r²SCAN+rVV10": -0.39, "optB88-vdW": -0.23, "RPBE": -0.23, "range": "0.16 eV, 55% of their mean size (0.16 eV without RPBE)", "signs": "agree"}, "rates": {"about": "By transition-state theory, at kT/h over the highest in free energy of the top and the two sides, with no tunnelling, diffusion or count of equivalent paths. Where two fragments meet, a constant is per site, and is to be multiplied by both coverages. The adsorbate's atoms vibrate harmonically on a rigid slab, with imaginary modes and those under 50 cm⁻¹ raised to that, which understates the entropy of what is loosely bound.", "°C": [200, 300, 400], "forward": {"rev-vdW-DF2_zero_point_change_to_the_top_eV": -0.12, "rev-vdW-DF2_prefactor_over_the_top_at_300_°C_per_s": "2.4e+12", "log10_rate_constant_per_s": {"rev-vdW-DF2": [12.0, 12.1, 12.2], "r²SCAN+rVV10": [13.0, 12.9, 12.9], "optB88-vdW": [10.8, 11.1, 11.3], "RPBE": [11.0, 11.3, 11.5], "range": [2.2, 1.8, 1.6], "range_without_RPBE": [2.2, 1.8, 1.6]}}, "backward": {"rev-vdW-DF2_zero_point_change_to_the_top_eV": 0.0, "rev-vdW-DF2_prefactor_over_the_top_at_300_°C_per_s": "4.2e+12", "log10_rate_constant_per_s": {"rev-vdW-DF2": [7.7, 8.6, 9.2], "r²SCAN+rVV10": [7.9, 8.7, 9.3], "optB88-vdW": [7.3, 8.3, 8.9], "RPBE": [7.6, 8.5, 9.1], "range": [0.6, 0.4, 0.4], "range_without_RPBE": [0.6, 0.4, 0.4]}}}, "in_rev-vdW-DF2": {"apart": {"cyclo[CH2CH2CHCHCH]*": "C to 1 Ni (×3)", "CpH*": "C to 1 Ni (×4)", "H*": "H to 2 Ni"}, "along_the_path": {"before": {"eV_against_the_top_on_the_structures_mesh": -0.08, "parting_C8–H10_Å": 1.2, "bonded": "C to 1 Ni (×4); H to 1 Ni"}, "top": {"eV_against_the_top_on_the_structures_mesh": 0.0, "parting_C8–H10_Å": 1.5, "bonded": "C to 1 Ni (×4); H to 1 Ni"}, "after": {"eV_against_the_top_on_the_structures_mesh": -0.16, "parting_C8–H10_Å": 2.25, "bonded": "C to 1 Ni (×4); H to 2 Ni"}}, "at_the_top": {"bonds_to_the_slab_Å": {"C1–Ni(s)": [2.12], "C3–Ni(s)": [2.05], "C8–Ni(s)": [2.12], "H10–Ni(s)": [1.62], "C11–Ni(s)": [2.05]}, "own_bonds_Å": {"C1–C3": 1.41, "C3–C5": 1.52, "C5–C8": 1.53, "C1–C11": 1.48, "C8–C11": 1.45}, "bader_charge_e": -0.2, "bader_charges_e": {"C1": -0.1, "C3": -0.12, "C5": 0.05, "C8": -0.1, "C11": -0.11}, "work_function_eV": {"clean": 4.95, "with_it": 4.09}, "d_band_centre_of_the_bonded_atoms_when_clean_eV": -1.33, "largest_move_of_a_slab_atom_Å": 0.48, "wavenumbers_cm-1": "645i 89 127 158 239 317 361 426 570 631 730 742 765 822 870 892 937 945 954 1035 1051 1089 1140 1213 1244 1287 1309 1389 1410 1482 2899 2984 3050 3076 3086 3101", "structure_Å": "C1 0.00 0.00 1.86; H2 -1.02 -0.32 2.09; C3 0.50 1.31 2.05; H4 -0.11 2.12 2.46; C5 1.98 1.22 2.38; H6 2.09 1.37 3.48; H7 2.62 1.97 1.89; C8 2.35 -0.24 2.09; H9 3.14 -0.70 2.69; H10 3.25 -0.05 0.90; C11 1.12 -0.97 1.86; H12 0.97 -1.98 2.22; Ni(s) -0.10 1.17 0.09; Ni(s) 2.24 -1.07 0.15"}}, "run_times": ["a search for a fragment's poses with the learned potential PET-MAD (84 atoms): 974 s on 16 vCPUs (AMD EPYC).", "a search for a step's saddles with the learned potential PET-MAD (84 atoms): 916 s on 16 vCPUs (AMD EPYC).", "rev-vdW-DF2 search for a saddle and its ends in our DFT code, with the learned potential PET-MAD choosing the steps (84 atoms): 405 s on 16 vCPUs (AMD EPYC).", "rev-vdW-DF2 relaxation of a slab in our DFT code (72 atoms): 23 s on 16 vCPUs (AMD EPYC).", "rev-vdW-DF2 single point on a slab in our DFT code, with a search for lower electronic states, 3 runs (72 to 84 atoms): 21 to 237 s each on 16 vCPUs (AMD EPYC).", "r²SCAN+rVV10 single point on a slab in our DFT code, with a search for lower electronic states, 2 runs (72 to 84 atoms): 89 to 123 s each on 16 vCPUs (AMD EPYC).", "optB88-vdW single point on a slab in our DFT code, with a search for lower electronic states, 2 runs (72 to 84 atoms): 32 to 49 s each on 16 vCPUs (AMD EPYC).", "RPBE single point on a slab in our DFT code, with a search for lower electronic states, 2 runs (72 to 84 atoms): 26 to 43 s each on 16 vCPUs (AMD EPYC).", "searches for saddles and their ends with a learned potential, and not DFT (84 atoms): 24 s on one shared H100.", "rev-vdW-DF2 force constants of an adsorbate by finite differences in our DFT code, 2 runs (84 atoms): 458 to 593 s each on 16 vCPUs (AMD EPYC)."]}